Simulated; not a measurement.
{"formula": "Ca2Zn2Ge3", "space_group": "Cmcm", "property": "relaxed structure and formation energy", "method": {"name": "r²SCAN", "program": "dft", "known_error": "On alloys and other crystals with few anions or none in our tests, it missed measured formation enthalpies by 0.05 eV per atom and volumes by 1.5% on average. Its competing phases and elements may have used any of our builds. Put on one zero, their energies agreed within 0.13 meV per atom in nine of ten, but about one magnetic run in fifty ended in another state."}, "notes": ["A learned potential took the relaxation's first steps, and DFT finished it. No distortion of lower symmetry was looked for, except any that an order of spins or orbitals brings, so the crystal may be unstable against one.", "The hull is built from a list of measured and predicted phases of these elements, in the same method. Most of those were relaxed by a learned potential and then loosely by DFT, which in a few left the potential's cell as it was.", "The states at the Fermi level are averaged over about 0.1 eV.", "A label such as Ca1 counts that element's sites, in the structure's order.", "The formation energy is relative to fcc Ca, hcp Zn and diamond Ge.", "Our list of phases has no other structure of this formula, so none was compared."], "values": {"formation_energy_eV_per_atom": -0.472, "energy_above_hull_meV_per_atom": 63, "cohesive_energy_eV_per_atom": 3.15, "band_gap_eV": 0.0, "states_at_fermi_level_per_eV_per_atom": 0.23, "unenhanced_sommerfeld_coefficient_mJ_per_K2_per_mol_of_atoms": 0.54, "density_g_per_cm3": 5.03, "volume_Å3_per_atom": 20.24, "magnetic_order": "none", "dimensions_of_bonding": 3, "is_polar": false, "nearest_neighbours_Å": {"Ge–Ge": 2.48, "Zn–Ge": 2.52, "Ca–Ge": 3.08}, "neighbours": {"Ca1": "9 Ge (4 at 3.13, 1 at 3.22 and 4 at 3.30 Å), 4 Zn at 3.68 Å and 5 Ca (1 at 3.75, 2 at 3.85 and 2 at 3.90 Å)", "Ca2": "8 Ge (4 at 3.08, 2 at 3.21 and 2 at 3.63 Å), 6 Zn at 3.16 Å and 1 Ca at 3.75 Å", "Zn": "4 Ge (1 at 2.52, 1 at 2.63 and 2 at 2.68 Å), 1 Zn at 2.58 Å and 3 Ca at 3.16 Å", "Ge1": "6 Zn (2 at 2.63 and 4 at 2.68 Å) and 5 Ca (2 at 3.21, 1 at 3.22 and 2 at 3.63 Å)", "Ge2": "2 Ge at 2.48 Å, 1 Zn at 2.52 Å and 6 Ca (2 at 3.08, 2 at 3.13 and 2 at 3.30 Å)"}, "lowest_mixture_of_other_formulas": [{"formula": "CaZnGe", "space_group": "P6_3/mmc", "share_of_atoms": 0.857, "formation_energy_eV_per_atom": -0.624, "structure_is_from": "the Materials Project"}, {"formula": "Ge", "share_of_atoms": 0.143}], "energy_above_that_mixture_meV_per_atom": 63}, "structure": {"cell": {"a": 4.524, "b": 18.486, "c": 6.776}, "sites": [["Ca", "4c", 0, 0.0493, 0.25], ["Ca", "4c", 0, 0.8466, 0.25], ["Zn", "8f", 0, 0.3098, 0.5597], ["Ge", "4c", 0, 0.2236, 0.25], ["Ge", "8f", 0, 0.4377, 0.0672]], "relaxed_in": "r²SCAN", "before_relaxation": {"source": "a calculated one from the Alexandria database", "space_group": "Cmcm", "cell": {"a": 4.546, "b": 18.753, "c": 6.855}, "sites": [["Ca", "4c", 0, 0.0482, 0.25], ["Ca", "4c", 0, 0.8469, 0.25], ["Zn", "8f", 0, 0.3095, 0.5587], ["Ge", "4c", 0, 0.2222, 0.25], ["Ge", "8f", 0, 0.4375, 0.0667]]}}, "notes_on_the_results": {"notes": ["No moments survive from a start with parallel spins.", "It has no gap, as the valence and conduction bands overlap, by at least 0.68 eV."]}, "run_times": {"relaxation_and_ground_state": ["The learned potential PET-MAD, first guess at the structure, which DFT may not use (14 atoms): 10 s on 4 vCPUs (Intel Xeon).", "r²SCAN single point, 2 runs (14 atoms): 18 s (144 k-points, light settings) and 23 s (36 k-points, spin-polarised) on 4 vCPUs (AMD EPYC).", "r²SCAN single point, 2 runs (14 atoms): 10 s (360 k-points) and 14 s (144 k-points, spin-polarised, light settings) on 16 vCPUs (AMD EPYC).", "r²SCAN relaxation, 2 runs (14 atoms): 24 s (162 k-points, 11 steps) and 27 s (360 k-points, 6 steps) on 16 vCPUs (AMD EPYC).", "r²SCAN single point with band energies, 3 runs (14 atoms, 162 k-points): from 11 s (bands at 41 k-points) to 27 s (bands at 494 k-points) on 16 vCPUs (AMD EPYC), summing to 62 s.", "r²SCAN single point with band energies (14 atoms, 162 k-points, bands at 19 k-points): 34 s on 4 vCPUs (AMD EPYC).", "Together these used 42 vCPU-minutes."]}}